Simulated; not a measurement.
{"formula": "InSb2Se4Br", "space_group": "C2/m", "property": "the gap and the moments in a hybrid functional", "method": {"name": "a hybrid functional, starting from the crystal as relaxed in r²SCAN+rVV10", "program": "dft", "settings": {"hybrid": "PBE0"}, "run_in": "PBE0", "as_run": ["The DFT code calculated the crystal as relaxed in r²SCAN+rVV10, with no atom moved, in PBE0, which has 25% exact exchange at every range, with the rest of exchange and correlation from PBE."], "in_general": "Bands and any moments are made self-consistent in the hybrid from the ground state's magnetic order, with atoms held and without spin–orbit coupling. The less a crystal screens, the more exact exchange it needs. In our tests against 125 nonmagnetic solids' measured gaps, HSE06 was mostly nearer where PBE0 gave under 5 eV, which averaged 0.5 too wide. PBE0 was nearer above. Beyond 6.5 eV both fell short. The DFT code gives the levels and the moments, and our own scripts find the band edges among them."}, "notes": ["The DFT code calculated the crystal as relaxed in r²SCAN+rVV10, with no atom moved, in PBE0, which has 25% exact exchange at every range, with the rest of exchange and correlation from PBE."], "structure": {"cell": {"a": 20.929, "b": 4.005, "c": 12.056, "beta": 118.65}, "sites": [["In", "4i", 0.1636, 0, 0.4394], ["Sb", "4i", 0.2038, 0, 0.0933], ["Sb", "4i", 0.4523, 0, 0.2222], ["Se", "4i", 0.0381, 0, 0.2162], ["Se", "4i", 0.1798, 0, 0.8594], ["Se", "4i", 0.2877, 0, 0.6556], ["Se", "4i", 0.4015, 0, 0.9768], ["Br", "4i", 0.395, 0, 0.4669]], "relaxed_in": "r²SCAN+rVV10", "starting_structure": "a measured one from the Crystallography Open Database"}, "values": {"band_gap_by_PBE0_in_eV": 2.18}, "notes_on_the_results": {"notes": ["Band gap (PBE0): 2.18 eV, indirect, from a point near k = (0.52, 0, 0.04) to a point near k = (0.67, 0, −0.5). At their nearest, the two edges' k-points lie 0.30 Å⁻¹ apart. The least direct gap is 2.25 eV, at a point near k = (0.52, 0, 0.04). r²SCAN+rVV10's own gap is 1.27 eV, and its least direct gap is 1.36 eV. Here k is in the reciprocal axes of the conventional cell."]}, "run_times": {"this_calculation": ["PBE0 single point with band energies (16 atoms, 48 k-points, bands at 6 k-points): 75 s on 32 vCPUs (AMD EPYC)."]}}